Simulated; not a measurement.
{"formula": "Na2HPO4", "space_group": "P2_1/c", "property": "dielectric response", "method": {"name": "r²SCAN perturbation theory, at 0 K", "program": "dft"}, "notes": ["Any group that turns in the real crystal, and would add to the static permittivity, is held here in one orientation.", "The indices and the reflectance, at normal incidence, hold well below the gap and above the vibrations, and the polarisability is by Clausius and Mossotti's relation. A single permittivity is a mean over directions, and the single index and the reflectance follow from the mean electronic permittivity. The principal indices are listed lowest first, and the birefringence is their spread.", "Tensors have x along a and y in the plane of a and b, and a Born tensor is that of the atom at its site's listed position, with a row for each direction of the field. An element's sites are numbered in the structure's order.", "The listed frequencies are harmonic, at Γ and transverse, with each degenerate set given once. Stability away from Γ wasn't calculated.", "The remaining notes are on the crystal's structure and ground state.", "The gap in r²SCAN is typically 20 to 30% too narrow, by our tests."], "caution": "Some of these results are doubtful; see the notes after them.", "values": {"static_permittivity": 6.43, "electronic_permittivity": 2.28, "ionic_permittivity": 4.15, "refractive_index": 1.51, "principal_refractive_indices": [1.486, 1.505, 1.534], "birefringence": 0.048, "reflectance_below_the_gap": 0.041, "electronic_polarisability_Å3_per_formula_unit": 6.43, "static_permittivity_tensor": [[6.28, 0, 1.47], [0, 6.32, 0], [1.47, 0, 6.68]], "electronic_permittivity_tensor": [[2.29, 0, 0.07], [0, 2.26, 0], [0.07, 0, 2.28]], "born_charges_e": [{"site": "Na1", "mean": 1.11, "tensor": [[1.1, 0.13, 0.01], [-0.02, 1.04, 0.02], [0.04, -0.02, 1.2]]}, {"site": "Na2", "mean": 1.11, "tensor": [[1.11, 0.12, -0.01], [-0.03, 1.03, 0.02], [0.02, -0.01, 1.19]]}, {"site": "Na3", "mean": 1.08, "tensor": [[1.02, 0, 0], [0, 1.08, -0.01], [-0.02, -0.01, 1.13]]}, {"site": "H", "mean": 0.79, "tensor": [[0.86, 0.4, 0.72], [0.54, 0.66, 0.72], [0.46, 0.37, 0.86]]}, {"site": "P", "mean": 3.04, "tensor": [[3.08, 0.05, -0.04], [0.07, 3.27, -0.11], [0.18, -0.08, 2.79]]}, {"site": "O1", "mean": -1.61, "tensor": [[-1.62, -0.59, -0.13], [-0.72, -1.85, -0.02], [-0.09, 0.04, -1.37]]}, {"site": "O2", "mean": -1.51, "tensor": [[-1.46, -0.63, -0.29], [-0.76, -1.86, -0.22], [-0.18, -0.07, -1.19]]}, {"site": "O3", "mean": -1.44, "tensor": [[-1.19, -0.01, 0.19], [-0.01, -1.16, 0], [0.07, 0.04, -1.97]]}, {"site": "O4", "mean": -1.47, "tensor": [[-1.8, -0.07, -0.45], [-0.07, -1.16, 0.01], [-0.46, -0.01, -1.44]]}], "infrared_active_frequencies_cm-1": [82, 93, 102, 124, 128, 134, 141, 142, 152, 157, 163, 176, 179, 194, 196, 197, 220, 228, 231, 234, 247, 250, 254, 255, 260, 262, 274, 393, 406, 406, 454, 513, 535, 539, 557, 561, 584, 837, 842, 951, 975, 991, 1002, 1064, 1077, 1142, 1156, 1379, 1416, 2578, 2665], "permittivity_that_each_adds": [0.09, 0.09, 0.02, 0.78, 0.05, 0.15, 0.07, 0.19, 0.1, 0.04, 0.11, 0.12, 0.01, 0.36, 0.0, 0.17, 0.03, 0.04, 0.03, 0.31, 0.0, 0.09, 0.02, 0.07, 0.24, 0.1, 0.04, 0.0, 0.0, 0.01, 0.07, 0.16, 0.06, 0.03, 0.0, 0.0, 0.01, 0.08, 0.02, 0.07, 0.0, 0.01, 0.01, 0.09, 0.01, 0.09, 0.0, 0.01, 0.01, 0.03, 0.06], "other_optical_frequencies_cm-1": [61, 73, 100, 107, 122, 134, 143, 160, 162, 170, 181, 202, 207, 234, 248, 250, 264, 269, 397, 403, 415, 462, 512, 534, 545, 551, 568, 584, 839, 843, 951, 976, 996, 1001, 1063, 1068, 1133, 1188, 1381, 1420, 2590, 2707], "highest_polar_longitudinal_frequency_cm-1": 2772}, "measured": ["Measured on Na2HPO4 (P21/m): refractive index 1.483 (at 589 nm, least principal value).", "Measured on Na2HPO4 (nahpoite, P21/m): refractive index 1.505 (at 589 nm, greatest principal value)."], "structure": {"cell": {"a": 5.41, "b": 6.823, "c": 10.893, "beta": 116.13}, "sites": [["Na", "2a", 0, 0, 0], ["Na", "2c", 0, 0, 0.5], ["Na", "4e", 0.392, 0.2329, 0.3909], ["H", "4e", 0.044, 0.5053, 0.2643], ["P", "4e", 0.3377, 0.7485, 0.8091], ["O", "4e", 0.2114, 0.5772, 0.8547], ["O", "4e", 0.2174, 0.5537, 0.346], ["O", "4e", 0.2369, 0.7496, 0.655], ["O", "4e", 0.3534, 0.2432, 0.1055]], "relaxed_in": "r²SCAN", "starting_structure": "a calculated one from the Materials Project"}, "ground_state": {"method": "r²SCAN", "program": "dft", "energy_above_hull_meV_per_atom": 0, "magnetic_order": "none"}, "notes_on_the_results": {"notes": ["Of the 4.15 that the ions add to the mean permittivity, 0.78 comes from the vibration at 124 cm⁻¹ (kinetic energy 52% Na and 45% O) and 0.36 from that at 194 cm⁻¹ (67% Na and 27% O). The polar vibrations' mean frequency, weighted by what each adds and taken over inverse squares, is 175 cm⁻¹. That leaves out those under 93 cm⁻¹, which together add only 0.09.", "The lowest optical vibration's kinetic energy is 55% O, 31% Na and 14% P, and the highest one's 92% H.", "A proton lies in a short hydrogen bond, which harmonic vibrations describe poorly.", "The structure's symmetry forbids piezoelectricity."], "on_the_method": {"known_error": "In our tests against measurements, in r²SCAN, electronic permittivities of main-group and closed-shell compounds were typically 4% too high (65 crystals), and static ones under 20 were 4% off (85, mostly measured at room temperature), but no tested crystal was molecular or hydrogen-bonded."}}, "run_times": {"this_property": ["r²SCAN DFPT Γ-point phonons, permittivity and Born charges with their ground state (32 atoms, 30 k-points, further k-points of its own for the field's response): 67 s on 16 vCPUs (AMD EPYC)."]}}